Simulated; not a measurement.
{"formula": "HgC4N2H4Br2", "space_group": "C2/m", "property": "orbital make-up of the electronic states", "method": {"name": "r²SCAN+rVV10, with Löwdin's projections of the states", "program": "our DFT code", "known_error": "In our tests on 61 crystals, our DFT code and VASP agreed within 0.05 eV on a centre and 1 point on a share nine times in ten, but another choice of orbitals often changes a share by 10 to 60% of itself, and typically moves a centre by 0.1 eV, or by 0.3 for an early metal's d and 0.7 for a metal's p."}, "notes": ["Our DFT code projects the states on free atoms' orbitals, made orthogonal by Löwdin's method, and our own script averages over energy, so counts and shares are approximate.", "A shell's centre is the mean energy of the middle 80% of its filled states, over all its element's atoms, and its marks are the means around their 10% and 90% points. Its count includes its share of the bonds, so a formally empty shell has one too.", "What a shell has below the lowest energy that is counted, as in the 2s bands of N, O and F, is left out, so its count can be short.", "Energies are from the valence-band top, and states are counted down to −12 eV, or −17 for Hg 5d. A shell may have gaps between its marks, so its centre is a mean and needn't be a level. Weight in a distant band can pull a mark far out, and the centre too.", "The shares of the highest filled and the lowest empty state are means over any states that are degenerate with them. Those within 0.3 eV can differ, since a flatter band nearby can outweigh that state.", "The rest of the states lies in shells that aren't named, such as most elements' outer s, or in no orbital, as between the atoms. Most metals' empty p shells aren't projected on, so their neighbours' counts and shares take in part of that weight.", "These states are calculated without spin–orbit coupling, which would split Br 4p and Hg 5d.", "The remaining notes are on the crystal's structure and ground state.", "The gap in r²SCAN+rVV10 is typically 20 to 30% too narrow, by our tests."], "caution": "The crystal's structure or ground state is in some doubt; see the notes after the results.", "values": {"filled_shells": {"Hg 5d": {"electrons_per_atom": 10.0, "centre_eV": -5.53, "lower_mark_eV": -6.0, "upper_mark_eV": -3.9}, "C 2p": {"electrons_per_atom": 2.4, "centre_eV": -5.47, "lower_mark_eV": -8.5, "upper_mark_eV": -1.9}, "N 2p": {"electrons_per_atom": 3.2, "centre_eV": -4.65, "lower_mark_eV": -8.4, "upper_mark_eV": -1.3}, "H 1s": {"electrons_per_atom": 0.6, "centre_eV": -6.23, "lower_mark_eV": -8.5, "upper_mark_eV": -3.9}, "Br 4p": {"electrons_per_atom": 5.6, "centre_eV": -1.46, "lower_mark_eV": -3.7, "upper_mark_eV": -0.5}}, "shares_within_0.3_eV_of_the_valence_band_top_percent": {"Br 4p": 80, "Hg 5d": 10, "N 2p": 5, "C 2p": 3, "H 1s": 1, "the rest": 2}, "shares_within_0.3_eV_of_the_conduction_band_bottom_percent": {"N 2p": 53, "C 2p": 38, "Br 4p": 2, "the rest": 7}, "shares_of_the_highest_filled_state_percent": {"Br 4p": 79, "Hg 5d": 10, "N 2p": 6, "C 2p": 2, "H 1s": 1, "the rest": 2}, "shares_of_the_lowest_empty_state_percent": {"N 2p": 55, "C 2p": 38, "the rest": 6}}, "structure": {"cell": {"a": 12.265, "b": 7.67, "c": 3.905, "beta": 94.79}, "sites": [["Hg", "2a", 0, 0, 0], ["C", "8j", 0.0881, 0.4094, 0.9233], ["N", "4g", 0, 0.3207, 0], ["H", "8j", 0.159, 0.3357, 0.859], ["Br", "4i", 0.1637, 0, 0.5308]], "relaxed_in": "r²SCAN+rVV10", "starting_structure": "a measured one from the Crystallography Open Database"}, "ground_state": {"method": "r²SCAN+rVV10", "program": "our DFT code", "energy_above_hull_meV_per_atom": 249, "magnetic_order": "none"}, "notes_on_the_results": {"notes": ["The remaining notes are on the crystal's structure and ground state.", "Learned potentials relaxed some other structures of this formula and put them higher, and DFT didn't calculate them, so one may still be lower."]}, "run_times": {"this_property": ["Our DFT code, r²SCAN+rVV10 single point with density of states (13 atoms, 112 k-points, 1,134-point k-mesh for the density of states): 18 s on 16 vCPUs (AMD EPYC)."]}}